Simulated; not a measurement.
{"material": "amorphous Si₈₁B₁₂Sr₇ oxide", "family": "silicate glasses and oxynitrides", "design": {"base": "Si", "second": "Sr", "second_percent": 7, "third": "B", "third_percent": 12, "fourth": null, "fourth_percent": 0, "nitrogen": 0}, "nominal_atomic_percent": {"B": 4.18, "O": 65.16, "Si": 28.22, "Sr": 2.44}, "method": "One cell of this glass, which learned potentials quenched from the melt and DFT then relaxed. One cell's values scatter about the glass's. Springs kept the hot anions from pairing. So fast a quench leaves more disorder than a real glass has, and the composition may really crystallise or unmix. VASP then calculated the cells in r²SCAN+rVV10 at one k-point, without spin. A cell counts as relaxed if no force is over 0.15 eV/Å. A learned potential proposes how the ions follow a strain or a field, and directions in which it slides are pinned. That can leave one cell's modulus a fifth too high. The moduli are Voigt's averages, an upper bound. Neighbours are counted within 1.32 times the cation's usual distance to its three nearest anions, and their means are over the cations. The mean bond length averages each kind of bond's median. The formation energy is from the elements' crystals and molecules, whose runs had their own cutoff and k-meshes, with no correction. The electrons' responses are plain r²SCAN's. The spectrum is of independent electrons on a finer mesh, with the empty bands raised by HSE06's shift. Tauc's line is fitted where α is 30,000 to 200,000 per cm, and no gap is given where it ends well below the cells' lowest transitions. The index is at 633 nm, from ε∞ in a finite field, with that spectrum's dispersion.", "check_against_measurements": {"summary": "Against measurements on dense films and bulk glasses of oxides and oxynitrides, this method's mean error, and its root-mean-square error in a change, were: density 1% low and 5% (45 cases); Young's modulus 18% low and 21% (29 cases); index 1% high and 3% (34 cases); dielectric constant κ 3% low and 37% (76 cases); Tauc gap 13% low and 23% (31 cases, and 1 with no value). Over amorphous materials of all sorts, they were 1% high and 2% for 50 bond lengths, and 1% high and 13% for 53 coordination numbers. No formation energy or thermal conductivity was compared.", "properties": {"density": {"bar": "met", "least_change_taken_as_resolved": "12%"}, "Young's modulus": {"bar": "missed, with an error in a change of 21% (23% among films), against a bar of 11% and 64% for predicting no change", "least_change_taken_as_resolved": "26%"}, "refractive index": {"bar": "missed, with an error in a change of 4.1% among films, against a bar of 3.5% and 19% for predicting no change", "least_change_taken_as_resolved": "7%"}, "dielectric constant κ": {"bar": "missed, with an error in a change of 37% (45% among films), against a bar of 15% and 90% for predicting no change", "least_change_taken_as_resolved": "45%"}, "Tauc gap": {"bar": "missed, with an error in a change of 23%, against a bar of 9% and 39% for predicting no change", "least_change_taken_as_resolved": "26%"}, "mean bond length": {"bar": "missed, with an error in a change of 2.7% among films, against a bar of 2% and 22% for predicting no change", "least_change_taken_as_resolved": "4%"}, "mean coordination number": {"bar": "missed, with an error in a change of 13% (15% among films), against a bar of 10% and 69% for predicting no change", "least_change_taken_as_resolved": "17%"}}}, "caution": "Some of these results are doubtful; see the notes after them.", "atoms_in_the_cell": {"B": 4, "O": 64, "Si": 28, "Sr": 2}, "density_g_per_cm3": 2.168, "youngs_modulus_gpa": 46.663, "mean_coordination": 4.0, "mean_bond_length_angstrom": 1.692, "formation_energy_ev_per_atom": -2.92, "bulk_modulus_gpa": 25.217, "shear_modulus_gpa": 19.58, "failures": [], "structure_from_the_learned_potential": {"cubic_cell_side_angstrom": 11.648, "positions_angstrom": {"B": [[0.766, 1.673, 10.076], [2.948, 3.164, 11.566], [5.644, 6.335, 4.199], [8.688, 0.732, 10.422]], "O": [[6.661, 6.53, 5.088], [5.41, 8.074, 6.813], [3.365, 1.525, 3.461], [6.287, 9.835, 8.57], [9.218, 3.948, 3.506], [7.434, 2.768, 7.735], [1.126, 8.184, 8.66], [8.074, 1.722, 2.736], [4.55, 10.623, 6.747], [3.215, 5.246, 6.817], [5.459, 6.251, 0.584], [3.043, 0.965, 5.988], [0.382, 2.655, 9.207], [3.761, 0.344, 1.12], [1.067, 9.155, 6.194], [8.151, 1.008, 0.154], [8.862, 9.56, 8.728], [4.536, 5.602, 4.533], [5.427, 3.842, 6.297], [3.975, 1.083, 8.376], [8.894, 6.923, 8.948], [5.702, 1.272, 6.403], [9.507, 9.5, 0.766], [0.295, 1.843, 11.354], [9.089, 3.346, 0.931], [2.201, 9.232, 10.773], [3.82, 6.307, 10.19], [3.49, 2.31, 10.601], [0.749, 3.981, 6.945], [1.882, 10.165, 3.755], [3.081, 3.468, 5.058], [11.224, 1.634, 6.904], [2.296, 4.355, 11.195], [10.38, 1.197, 1.663], [1.224, 6.787, 10.885], [7.519, 2.684, 5.129], [10.217, 5.537, 1.48], [7.612, 0.136, 9.657], [4.754, 8.593, 11.049], [8.04, 4.532, 9.58], [9.838, 11.443, 10.533], [10.56, 8.15, 7.261], [4.0, 11.12, 10.329], [1.672, 0.697, 9.752], [1.693, 5.318, 8.888], [11.484, 11.26, 5.293], [0.941, 6.566, 6.643], [8.048, 8.076, 6.713], [1.305, 1.073, 2.009], [0.111, 10.905, 0.523], [7.367, 9.542, 10.957], [9.96, 3.688, 8.047], [9.062, 2.034, 9.816], [7.106, 10.095, 1.874], [6.441, 6.767, 9.944], [9.935, 1.678, 4.649], [0.979, 1.925, 4.693], [3.806, 9.062, 8.672], [6.878, 5.917, 7.591], [11.207, 8.991, 10.557], [7.656, 7.619, 1.098], [2.957, 2.875, 1.221], [7.512, 5.189, 1.974], [5.767, 6.886, 2.978]], "Si": [[2.909, 1.353, 1.923], [0.979, 8.315, 10.261], [3.681, 9.511, 10.224], [11.396, 2.987, 7.741], [5.036, 9.392, 7.668], [7.568, 10.184, 9.487], [7.552, 5.999, 9.062], [9.111, 8.19, 7.929], [8.685, 2.513, 4.038], [3.295, 0.879, 9.823], [5.133, 7.005, 10.86], [11.314, 1.235, 5.331], [6.73, 7.158, 6.549], [2.34, 5.713, 10.303], [4.334, 0.569, 6.88], [6.644, 6.516, 1.675], [1.005, 10.198, 4.986], [9.051, 4.638, 2.02], [10.505, 10.226, 11.386], [2.598, 1.961, 4.787], [0.132, 0.784, 0.996], [6.532, 2.66, 6.397], [0.505, 8.018, 7.196], [4.11, 4.532, 5.668], [1.673, 5.275, 7.277], [7.906, 9.214, 0.867], [8.577, 3.172, 8.796], [8.909, 1.775, 1.339]], "Sr": [[10.982, 4.43, 11.264], [5.932, 11.561, 0.601]]}}, "structure_relaxed_by_dft": {"cubic_cell_side_angstrom": 11.583, "positions_angstrom": {"B": [[0.761, 1.632, 10.045], [2.928, 3.129, 11.544], [5.57, 6.35, 4.126], [8.625, 0.753, 10.383]], "O": [[6.646, 6.624, 4.924], [5.38, 8.026, 6.75], [3.372, 1.536, 3.49], [6.226, 9.814, 8.494], [9.209, 3.93, 3.512], [7.325, 2.741, 7.749], [1.144, 8.11, 8.598], [8.014, 1.727, 2.757], [4.455, 10.563, 6.691], [3.169, 5.218, 6.87], [5.465, 6.075, 0.446], [2.982, 1.05, 6.033], [0.323, 2.608, 9.194], [3.704, 0.309, 1.13], [1.187, 9.053, 6.113], [8.082, 1.006, 0.181], [8.808, 9.572, 8.658], [4.483, 5.673, 4.602], [5.359, 3.827, 6.286], [4.015, 1.075, 8.368], [8.875, 6.94, 8.831], [5.665, 1.254, 6.331], [9.441, 9.411, 0.749], [0.331, 1.803, 11.341], [9.093, 3.315, 0.954], [2.18, 9.185, 10.721], [3.774, 6.243, 10.048], [3.485, 2.295, 10.575], [0.739, 3.889, 6.907], [2.2, 10.335, 3.883], [3.022, 3.525, 5.013], [11.18, 1.525, 6.9], [2.276, 4.322, 11.166], [10.302, 1.117, 1.688], [1.207, 6.749, 10.848], [7.492, 2.73, 5.145], [10.167, 5.542, 1.47], [7.545, 0.173, 9.611], [4.72, 8.487, 10.998], [8.014, 4.554, 9.499], [9.78, 11.397, 10.492], [10.536, 8.232, 7.174], [4.01, 11.036, 10.298], [1.681, 0.678, 9.693], [1.564, 5.242, 8.879], [11.49, 11.152, 5.226], [0.862, 6.485, 6.609], [8.017, 8.113, 6.614], [1.279, 1.025, 2.081], [0.118, 10.803, 0.532], [7.302, 9.501, 10.88], [9.873, 3.62, 7.936], [9.009, 2.055, 9.797], [7.064, 10.008, 1.881], [6.384, 6.766, 9.744], [9.865, 1.63, 4.659], [0.948, 1.945, 4.673], [3.775, 8.984, 8.628], [6.928, 5.89, 7.418], [11.124, 8.935, 10.455], [7.564, 7.537, 1.027], [2.914, 2.836, 1.263], [7.474, 5.122, 1.97], [5.619, 6.764, 2.843]], "Si": [[2.881, 1.314, 1.972], [0.969, 8.264, 10.193], [3.669, 9.437, 10.183], [11.316, 2.905, 7.703], [4.979, 9.339, 7.601], [7.499, 10.16, 9.417], [7.541, 6.0, 8.918], [9.081, 8.225, 7.829], [8.645, 2.509, 4.057], [3.305, 0.865, 9.797], [5.103, 6.915, 10.716], [11.26, 1.182, 5.309], [6.724, 7.167, 6.422], [2.299, 5.66, 10.246], [4.296, 0.579, 6.849], [6.576, 6.408, 1.598], [1.177, 10.187, 4.987], [9.028, 4.619, 2.027], [10.437, 10.156, 11.315], [2.564, 2.001, 4.786], [0.136, 0.74, 1.034], [6.469, 2.655, 6.382], [0.53, 7.978, 7.123], [4.052, 4.556, 5.679], [1.608, 5.211, 7.263], [7.838, 9.132, 0.846], [8.511, 3.162, 8.749], [8.858, 1.754, 1.365]], "Sr": [[10.985, 4.405, 11.226], [5.884, 11.492, 0.632]]}}, "notes_on_the_results": {"known_limit": "Over the 6 cells of amorphous Si₈₁B₁₂Sr₇ oxide, 3 of the 24 B atoms have only two neighbours. The learned potential's fast quench often leaves such atoms, so boron's coordination here, and the properties that depend on it, needn't be a real glass's."}, "run_times": ["melt and quench on the learned potential PET-MAD-S 1.6 (with VASP's single points, to correct its pressure), 6 runs (98 to 100 atoms): 5,409 to 9,269 s each on 4 vCPUs (AMD EPYC).", "r²SCAN+rVV10 relaxation in VASP, 6 runs (98 to 100 atoms): 276 to 1,962 s each on 16 vCPUs (AMD EPYC).", "r²SCAN response to a field in VASP, 4 runs (98 to 100 atoms): 1,463 to 2,088 s each on 16 vCPUs (AMD EPYC, Intel Xeon).", "r²SCAN+rVV10 force constants in VASP, 4 runs (98 to 100 atoms): 593 to 940 s each on 16 vCPUs (AMD EPYC, Intel Xeon).", "r²SCAN+rVV10 elastic constants in VASP, 6 runs (98 to 100 atoms): 924 to 1,415 s each on 16 vCPUs (AMD EPYC, Intel Xeon).", "HSE06 levels in VASP, 4 runs (98 to 100 atoms): 175 to 323 s each on 16 vCPUs (AMD EPYC, Intel Xeon).", "r²SCAN optical spectrum in VASP, 4 runs (98 to 100 atoms): 463 to 688 s each on 16 vCPUs (AMD EPYC, Intel Xeon).", "r²SCAN response to a field in VASP (again, by damped steps, as the Born charges had missed their sum rule), 2 runs (98 to 100 atoms): 1,934 to 2,352 s each on 16 vCPUs (AMD EPYC)."]}